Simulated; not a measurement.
{"formula": "Ba2MgWO6", "space_group": "Fm-3m", "property": "the optical frequencies, with the atoms that move in each", "method": {"name": "lattice dynamics at Γ, starting from the crystal as relaxed in AM05", "program": "VASP 6.6.1", "run_in": "AM05", "as_run": ["VASP calculated the vibrations at Γ from displacements in AM05, for the relaxed crystal."], "in_general": "The harmonic frequencies at the zone centre of the primitive cell are calculated in the ground state's own method and magnetic order, for a metal or an insulator. They leave out the longitudinal shift, anharmonicity and the rest of the zone, so they can't show that a crystal is stable. Against 15 or more crystals' measurements, r²SCAN's and HSE06's highest frequency was typically 2 or 3% off, more if soft. Our DFT code gives the force constants, or VASP the forces on displaced atoms, from which our own scripts take them. The scripts impose the crystal's symmetry and the acoustic sum rule, and find the modes."}, "notes": ["VASP calculated the vibrations at Γ from displacements in AM05, for the relaxed crystal."], "structure": {"cell": {"a": 8.09}, "sites": [["Ba", "8c", 0.25, 0.25, 0.25], ["Mg", "4a", 0, 0, 0], ["W", "4b", 0.5, 0.5, 0.5], ["O", "24e", 0.2616, 0, 0]], "relaxed_in": "AM05", "starting_structure": "a measured one from the Crystallography Open Database"}, "values": {"lowest_optical_vibration_at_Γ_in_cm⁻¹": 113, "highest_vibration_at_Γ_without_the_longitudinal_shift_in_cm⁻¹": 805}, "notes_on_the_results": {"notes": ["Optical vibrations at Γ in cm⁻¹, each with the element that has the largest share of its kinetic energy: 113 (×3, 100% Ba), 120 (×3, 100% O), 124 (×3, 52% Ba), 253 (×3, 100% O), 283 (×3, 50% O), 322 (×3, 57% Mg), 423 (×3, 100% O), 563 (×2, 100% O), 593 (×3, 96% O), 805 (100% O). In a polar crystal these are the transverse frequencies.", "Each element's frequency in cm⁻¹, if one of its atoms moved in every primitive cell, all in step, with the other atoms held, as a root mean square over sites and directions: Ba 104, Mg 300, W 231 and O 425. The root mean square of all the frequencies at Γ, with the three acoustic ones as zero, is 353 cm⁻¹."]}, "run_times": {"this_calculation": ["VASP, AM05 forces in one displaced cell for Γ phonons, 10 runs (10 atoms, 5×5×5 k-mesh): 75 s to 2.0 min each on 16 vCPUs, summing to 17 min."]}}